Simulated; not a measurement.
{"formula": "BaAu2InS4", "space_group": "I222", "property": "orbital make-up of the electronic states", "method": {"name": "r²SCAN+rVV10, with Löwdin's projections of the states", "program": "our DFT code", "known_error": "In our tests on 61 crystals, our DFT code and VASP agreed within 0.05 eV on a centre and 1 point on a share nine times in ten, but another choice of orbitals often changes a share by 10 to 60% of itself, and typically moves a centre by 0.1 eV, or by 0.3 for an early metal's d and 0.7 for a metal's p."}, "notes": ["Our DFT code projects the states on free atoms' orbitals, made orthogonal by Löwdin's method, and our own script averages over energy, so counts and shares are approximate.", "A shell's centre is the mean energy of the middle 80% of its filled states, over all its element's atoms, and its marks are the means around their 10% and 90% points. Its count includes its share of the bonds, so a formally empty shell has one too.", "Energies are from the Fermi level, and states are counted down to −12 eV, or −17 for Ba 5p, In 5s, In 5p and S 3p. A shell may have gaps between its marks, so its centre is a mean and needn't be a level. Weight in a distant band can pull a mark far out, and the centre too.", "Densities of states are of both spins, and are converged to about 5%, except beside narrow peaks and in dips. Those at the Fermi level are averaged over about 0.1 eV, so beside a steep edge they take in its tail.", "The rest of the states lies in shells that aren't named, such as most elements' outer s, or in no orbital, as between the atoms. Most metals' empty p shells aren't projected on, so their neighbours' counts and shares take in part of that weight.", "The empty d shell of Ba is projected on for the shares, and not for the counts.", "The d shell of Ba is wide enough to take in part of the neighbours' states, so its weight at the Fermi level can be too high.", "These states are calculated without spin–orbit coupling, which would split Au 5d, Ba 5p and In 5p."], "structure": {"cell": {"a": 6.758, "b": 7.081, "c": 8.055}, "sites": [["Ba", "2a", 0, 0, 0], ["Au", "4j", 0, 0.5, 0.1771], ["In", "2c", 0, 0, 0.5], ["S", "8k", 0.2158, 0.1967, 0.322]], "relaxed_in": "r²SCAN+rVV10", "starting_structure": "a calculated one from the Alexandria database"}, "values": {"filled_shells": {"Ba 5p": {"electrons_per_atom": 6.0, "centre_eV": -12.26, "lower_mark_eV": -13.2, "upper_mark_eV": -11.6}, "Au 5d": {"electrons_per_atom": 9.5, "centre_eV": -3.63, "lower_mark_eV": -5.2, "upper_mark_eV": -1.6}, "In 5s": {"electrons_per_atom": 1.0, "centre_eV": -6.74, "lower_mark_eV": -13.5, "upper_mark_eV": -3.2}, "In 5p": {"electrons_per_atom": 1.6, "centre_eV": null, "lower_mark_eV": null, "upper_mark_eV": -1.8}, "S 3p": {"electrons_per_atom": 4.8, "centre_eV": -2.76, "lower_mark_eV": -5.6, "upper_mark_eV": -0.9}}, "states_at_the_fermi_level_per_eV_per_atom": 0.32, "mean_states_per_eV_per_atom_in_ranges_from_the_fermi_level": {"−1.5 to 0 eV": 0.67, "−0.3 to 0 eV": 0.33, "0 to 0.3 eV": 0.24, "0 to 1.5 eV": 0.084}, "shares_at_the_fermi_level_percent": {"S 3p": 52, "Au 5d": 28, "In 5p": 1, "Ba 5d": 1, "the rest": 17}, "states_at_the_fermi_level_per_eV_per_atom_of_its_element": {"Ba 5d": 0.028, "Au 5d": 0.36, "In 5s": 0.01, "In 5p": 0.029, "S 3p": 0.33}}, "ground_state": {"method": "r²SCAN+rVV10", "program": "our DFT code", "energy_above_hull_meV_per_atom": 57, "magnetic_order": "none"}, "notes_on_the_results": {"notes": ["Part of In 5p lies far down, among the s bands, which pull its lower mark down to −13.2 eV, and can pull its centre too, which comes out at −6.43 eV, so neither is given as a value.", "Within 1.5 eV of the Fermi level the density of states, per eV and atom and averaged over about 0.1 eV, is highest (1.30) at −1.10 eV. Within 1.5 eV of the Fermi level it is lowest (0.000) at the upper end of that range."]}, "run_times": {"this_property": ["Our DFT code, r²SCAN+rVV10 single point with density of states, 2 runs (8 atoms, 7×7×7 k-mesh, 14×14×14 k-mesh for the density of states): 35 to 38 s each on 16 vCPUs (AMD EPYC).", "Of these, the runs added for the analysis of the shells (methods run: r²SCAN+rVV10) used 9.3 vCPU-minutes.", "Of these, the runs added for the analysis of the Fermi level (methods run: r²SCAN+rVV10) used 10 vCPU-minutes.", "A calculation may also rest on runs that weren't added for it."]}}